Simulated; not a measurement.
{"formula": "RbGd(SO4)2", "space_group": "P2/c", "property": "refractive index and optical absorption", "method": {"name": "r²SCAN by independent particles, moved to HSE06's gap, without excitons, local fields, phonons or spin–orbit coupling", "program": "dft", "known_error": "We have no test on magnets, and in our tests on 54 other crystals with direct gaps over 1.2 eV, it missed the refractive index measured below the gap by 3% on average."}, "notes": ["In a magnet one shift for all transitions is crude, and those within an ion's own shell, which colour many such crystals, are missing. r²SCAN misplaces the f levels of Gd, so the transitions from or to them are unreliable.", "The onsets share the error of HSE06's gap. In our tests on 19 crystals other than halides to which it gave over 6 eV, HSE06 missed the measured gap, mostly an edge of absorption, by 0.65 eV on average, and was usually too narrow.", "Coordinates of k are in the reciprocal axes of the conventional cell.", "The remaining notes are on the crystal's structure and ground state.", "The gap in r²SCAN is typically 20 to 30% too narrow, by our tests.", "r²SCAN can choose the wrong magnetic order, or give one to a crystal that really has none."], "caution": "The crystal's structure or ground state is in some doubt; see the notes after the results.", "values": {"refractive_index_at_long_wavelengths": 1.57, "electronic_permittivity": 2.47, "refractive_index_at_589_nm": 1.58, "refractive_index_at_589_nm_by_polarisation": {"at 24° from c": 1.56, "along b": 1.59, "at 18° from a": 1.6}, "birefringence_at_long_wavelengths": 0.036, "birefringence_at_589_nm": 0.037, "abbe_number": 96, "onset_of_direct_absorption_at_1_per_μm_eV": 7.59, "onset_above_band_gap_eV": 0.03, "onset_of_direct_absorption_at_10_per_μm_eV": 9.35, "direct_absorption_at_589_nm_per_μm": 0, "efficiency_of_an_ideal_solar_cell_0.5_μm_thick_by_direct_absorption_percent": 0.0}, "structure": {"cell": {"a": 8.833, "b": 5.205, "c": 7.768, "beta": 95.57}, "sites": [["Rb", "2e", 0, 0.1928, 0.25], ["Gd", "2f", 0.5, 0.1098, 0.25], ["S", "4g", 0.2806, 0.316, 0.8421], ["O", "4g", 0.1405, 0.3084, 0.9238], ["O", "4g", 0.2748, 0.1485, 0.6866], ["O", "4g", 0.3192, 0.4174, 0.2964], ["O", "4g", 0.4145, 0.2076, 0.9565]], "relaxed_in": "r²SCAN", "starting_structure": "a guess, made by putting other elements into another crystal's structure, and relaxing or resizing it with learned potentials"}, "ground_state": {"method": "r²SCAN", "program": "dft", "energy_above_hull_meV_per_atom": 0, "magnetic_order": "ferromagnetic", "kind_of_order_is_decided_in_this_method": false}, "notes_on_the_results": {"notes": ["Every transition is moved up by 2.85 eV, which makes the least direct gap 7.56 eV, as in HSE06. That is also its band gap.", "The transition across r²SCAN's least direct gap, at the zone-boundary point k = (0.5, 0, 0), is forbidden or nearly so: its Kane energy 2|p|²/m is under 0.01 eV. The first transition at that point whose mean Kane energy is 1 eV or more lies 2.74 eV higher.", "The polarisations' onsets lie close together: their spread, from where one reaches 1 per μm to where all do, is 0.04 eV.", "Up to 15 eV, the mean ε₂, smoothed by 0.1 eV, has peaks of 0.28 at 8.1 eV and 3.6 at 13.5 eV.", "The remaining notes are on the crystal's structure and ground state.", "The magnetic order is undecided, since the lowest states are too close to rank with confidence."]}, "run_times": {"this_property": ["HSE06 single point with band energies (24 atoms, 18 k-points, bands at 7 k-points, spin-polarised): 90 s on 16 vCPUs (Intel Xeon).", "r²SCAN single point with independent-particle optics (24 atoms, 120 k-points, 60-point k-mesh for the optics, 193 bands, k·p interpolation between the k-points, spin-polarised): 75 s on 16 vCPUs (Intel Xeon).", "r²SCAN single point with independent-particle optics (24 atoms, 120 k-points, 1 k-point for the optics, 71 empty bands, spin-polarised): 90 s on 16 vCPUs (Intel Xeon).", "Together these used 68 vCPU-minutes."]}}